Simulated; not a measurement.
{"formula": "Sr2(NO3)(OH)3", "space_group": "P-62m", "property": "point defect", "of": {"defect": "Li on Sr's site"}, "method": {"name": "HSE06 supercell at one k-point, with the atoms held where r²SCAN left them after a search in PBEsol, and corrected for its size", "program": "VASP 6.6.1, with our DFT code for the band gap and the permittivities, and pydefect 0.10.1 for the correction", "known_error": "Only two deep acceptors' levels were checked, which were 0.06 and 0.13 eV deeper than measured; it binds localised holes less deeply than our study in r²SCAN, by up to 2 eV in the widest gaps."}, "notes": ["Charges from +3 to −1 were calculated, in a supercell of 72 atoms whose images lie 9.7 Å apart. There, at one mean-value k-point, away from Γ, VASP relaxed 15 defect structures with PBEsol, and then, with r²SCAN, the best at each charge that the defect held. A relaxation stops, often at its first step in the second functional, once it is predicted to gain under 4 meV more in the first or 8 meV in the second, and that gain is counted. One that runs out of steps may have up to 50 meV left. The size correction (after Kumagai and Oba) uses a static permittivity of 7.8 to 8.8 by axis.", "Only the nearest neighbours are listed, so longer bonds may be left out.", "The remaining notes are on the crystal's structure and ground state.", "The gap in r²SCAN is typically 20 to 30% too narrow, by our tests."], "caution": "Some of these results are doubtful; see the notes after them.", "structure": {"cell": {"a": 6.596, "c": 3.555}, "sites": [["Sr", "2c", "1/3", "2/3", 0], ["N", "1a", 0, 0, 0], ["H", "3g", 0.3082, 0, 0.5], ["O", "3f", 0.8102, 0, 0], ["O", "3g", 0.4543, 0, 0.5]], "relaxed_in": "r²SCAN", "starting_structure": "a measured one from the Crystallography Open Database"}, "values": {"host_band_gap_eV": 4.74, "stable_charges": [0, -1], "further_charges_may_be_stable": true, "transition_levels": [{"charges": "0/-1", "above_valence_band_eV": 0.95, "below_conduction_band_eV": 3.79}]}, "ground_state": {"method": "r²SCAN", "program": "our DFT code", "energy_above_hull_meV_per_atom": 0, "magnetic_order": "none"}, "notes_on_the_results": {"notes": ["VASP then ran HSE06 on two of the defect's structures and on the perfect cell, with the atoms held. Those are the states that were stable in r²SCAN or might become so, and the hybrid hasn't tested any other charge. The valence-band top is the perfect cell's highest level, moved by r²SCAN's step from its k-point to the true top, and the gap of 4.7 eV is HSE06's by our DFT code.", "As the Fermi level rises through the gap, the defect's charge goes from 0 to −1. (0/−1) lies 0.95 eV above the valence-band top and 3.79 eV below the conduction-band bottom. No positive state was found to be stable in the gap (but no starting structure put a second hole into the first one's distortion).", "Counting from the valence-band top, the study from r²SCAN's energies, in the same gap, has (0/−1) at 1.90 eV. That study's energy at a charge of 0 isn't plain r²SCAN's, whose self-interaction tends to spread a carrier. The trapped hole's energy is taken from its orbital, as calculated in the same structure without that carrier.", "At a charge of −1, it has 3 O at 1.99 Å and 5 H at 2.26 to 3.06 Å, where Sr had 9 O at 2.62 to 2.80 Å and 6 H at 2.90 Å (of which 1 H is now 3.41 Å away and 6 O are now 2.86 to 3.80 Å away), and lies 1.1 Å off the site. At a charge of 0, with one unpaired electron and 88% of the atoms' spin on one O, it has 3 O at 1.94 to 2.00 Å and 5 H at 2.24 to 2.90 Å, where Sr had 9 O at 2.62 to 2.80 Å and 6 H at 2.90 Å (of which 1 H is now 3.55 Å away and 6 O are now 2.83 to 3.82 Å away), and lies 1.1 Å off the site, and one H atom has moved 0.8 Å towards the defect's site.", "At a charge of 0, HSE06 leaves a force of 0.7 eV/Å, net of any in the perfect cell, on an atom, so that state might gain up to some tenths of an eV by relaxing. With self-interaction taken out, the study in r²SCAN traps a hole 1.90 eV from the valence-band top, at a charge of 0. Methods can differ by half an eV or more on such a carrier, even on one structure.", "HSE06 often makes so wide a gap too narrow, by a few tenths of an eV or, in the widest, by over 2 eV, so levels may lie further from one edge or both than is given, and one just inside the true gap may be missed."]}, "run_times": {"this_property": ["Our DFT code, r²SCAN single point (12 atoms, 112 k-points): 6 s on 4 vCPUs (AMD EPYC).", "Our DFT code, HSE06 single point with band energies (12 atoms, 54 k-points, bands at 2 k-points): 23 s on 16 vCPUs (AMD EPYC).", "Our DFT code, r²SCAN single point with band energies (12 atoms, 200 k-points, bands at 4 k-points): 7 s on 4 vCPUs (AMD EPYC).", "Our DFT code, r²SCAN DFPT Γ-point phonons, permittivity and Born charges with their ground state (12 atoms, 112 k-points, further k-points of its own for the field's response): 17 s on 16 vCPUs (AMD EPYC).", "pydefect, finite-size charge corrections, 26 runs: 2 to 6 s each on 4 vCPUs, summing to 74 s.", "Its runs, timed or not, include those on the perfect crystal, and the semilocal search for the defect's structures."]}}